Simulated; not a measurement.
{"formula": "Ca2Ag4Ga3Al", "space_group": "P-4m2", "property": "Bader charges", "method": {"name": "r²SCAN, with Bader's analysis of the density", "program": "our DFT code", "known_error": "In our tests on over 100 crystals, our DFT code's and VASP's mean charges of an element differed by 0.01 e in the median, and by about 0.3 e at most, in perchlorates, where our DFT code's match a calculation with all the electrons."}, "notes": ["Sites are numbered by element in the order of the structure's list, and are given only where an element's atoms differ by 0.05 e or more.", "A Bader charge is not an oxidation state: in a salt it's usually smaller, and in an alloy it also counts how the atoms share the space.", "Our own script averages the atoms' charges, and gives any maximum of the density on a bond between two like atoms of a non-metal or metalloid to those atoms.", "Electrons between the atoms, as in an electride, count as an atom's unless the density has a maximum there."], "structure": {"cell": {"a": 4.254, "c": 11.288}, "sites": [["Ca", "2g", 0, 0.5, 0.249], ["Ag", "1a", 0, 0, 0], ["Ag", "1b", 0.5, 0.5, 0], ["Ag", "2g", 0, 0.5, 0.6372], ["Ga", "1c", 0.5, 0.5, 0.5], ["Ga", "2g", 0, 0.5, 0.8629], ["Al", "1d", 0, 0, 0.5]], "relaxed_in": "r²SCAN", "starting_structure": "a calculated one from the Alexandria database"}, "values": {"mean_charges_e": {"Ca": 1.42, "Ag": -0.88, "Ga": -0.12, "Al": 1.06}, "charges_of_unlike_sites_e": {"Ag1": -0.48, "Ag2": -0.48, "Ag3": -1.28, "Ga1": -0.09, "Ga2": -0.14}, "mean_basin_volumes_Å3": {"Ca": 14.8, "Ag": 25.0, "Ga": 20.3, "Al": 13.8}}, "ground_state": {"method": "r²SCAN", "program": "our DFT code", "energy_above_hull_meV_per_atom": 72, "magnetic_order": "none"}, "run_times": {"this_property": ["Our DFT code, r²SCAN single point with Bader charges (10 atoms, 432 k-points): 45 s on 4 vCPUs (AMD EPYC)."]}}